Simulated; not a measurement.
{"formula": "TaAu4", "space_group": "I4/mmm", "property": "plasma frequency and Fermi velocity", "method": {"name": "r²SCAN", "program": "The DFT code and BoltzTraP2 26.3.1", "known_error": "In our tests on 28 metals, its plasma frequencies missed the measured ones by 13% in the median and were mostly too high, most of all in the magnets Fe and FeSn, at 1.7 and 2.6 times the measured."}, "notes": ["BoltzTraP2 interpolated the bands from 572 irreducible k-points. The sums over the Fermi surface are at 300 K, without spin–orbit coupling. The plasma frequency is Drude's, unscreened. All electrons are taken to have one mean free path λ, which isn't calculated. Correlations that make electrons heavier are left out."], "structure": {"cell": {"a": 2.927, "c": 20.383}, "sites": [["Ta", "2a", 0, 0, 0], ["Au", "4e", 0, 0, 0.1993], ["Au", "4e", 0, 0, 0.4035]], "relaxed_in": "r²SCAN", "starting_structure": "a calculated one from the Alexandria database"}, "values": {"plasma_frequency_eV": 6.5, "rms_fermi_velocity_1e5_m_per_s": 8.45, "resistivity_times_mean_free_path_1e-16_ohm_m2": 10.1, "lowest_plasma_frequency_eV": 5.5, "highest_plasma_frequency_eV": 6.94, "resistivity_times_mean_free_path_along_best_axis_1e-16_ohm_m2": 8.99, "resistivity_times_mean_free_path_along_worst_axis_1e-16_ohm_m2": 13.4}, "ground_state": {"method": "r²SCAN", "program": "dft", "energy_above_hull_meV_per_atom": 0, "magnetic_order": "none"}, "notes_on_the_results": {"notes": ["The plasma frequency is 6.94 eV in the ab plane and 5.50 along c, with a root mean square of 6.50.", "The resistivity times λ is 8.99 × 10⁻¹⁶ Ω m² in the ab plane and 13.4 along c, with a harmonic mean of 10.1."]}, "run_times": {"this_property": ["r²SCAN single point with band energies, 4 runs (5 atoms, 484 k-points): from 11 s (bands at 106 k-points) to 18 s (bands at 320 k-points) on 4 vCPUs (AMD EPYC), summing to 58 s.", "r²SCAN single point with band energies (5 atoms, 484 k-points, bands at 572 k-points): 11 s on 16 vCPUs (AMD EPYC).", "BoltzTraP2, band interpolation and Boltzmann transport, 3 runs (5 atoms, 6 bands): from 10 s (572 irreducible k-points) to 14 s (106 irreducible k-points) on 4 vCPUs (Intel Xeon), summing to 37 s.", "Together these used 9.3 vCPU-minutes."]}}